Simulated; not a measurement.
{"series": "Crystals in R-3m with 3 Ni, 2 S and 1+1 X in the primitive cell: Hall coefficients", "what_changes": "the element X, and at times its site or the structure's type", "about": "These values are gathered from the members' own records, and the series may have further members that aren't given here. A pair of members is compared in the methods that have both. The methods disagree on it if two put it in opposite orders, each by more than any stated margin, and it's otherwise too close to tell if one is within that margin. Signs are counted likewise. A percentage is null where the mean size is within the margin. Agreement between methods doesn't show that they're right.", "quantities": [{"quantity": "the mean weak-field Hall coefficient at 295 K, for equal mean free paths, in 1e-10 m³/C", "methods_and_checks": ["Plane-wave PAW DFT, on perfect crystals at zero pressure, some of which may really be disordered, or stable only at another pressure or temperature. The main method is r²SCAN. Every method takes the main one's 0 K lattice. The transport is semiclassical, and the scattering isn't calculated: all states are assumed to have equal paths. The mean is a third of the Hall tensor's trace, and is negative for electrons. Our Hall coefficients missed their lab check, which was fixed beforehand for equal paths. In 15 nonmagnetic compounds at room temperature, two of them silicides and none an aluminide, the main method's differed from the measured ones by a median 59%, with one sign wrong, and 5 of 14 elements' signs were wrong too. For equal times the compounds' differed by 57%, with no sign wrong. With the phonons' own scattering they differed by 39%, with no sign wrong, in the 14 that gave a value. Most of the measurements are of films or were read off figures, and three doubtful ones were left out. Other studies of three of our worst misses, which we looked for only afterwards, differ from those used by up to tenfold and lie nearer to ours, so these figures may overstate our errors up to twofold."], "members": [{"member": "Ni3In2S2 (R-3m)", "note": "In HSE06 the program warned of a possible lower state, with a gap or unpaired spins, though true metals can get that warning too. None was searched for. In r²SCAN its bands' parts of the mean Hall coefficient for equal paths nearly cancel, so unequal scattering could change even its sign. In r²SCAN its ρλ differs 2.2-fold between directions, so a polycrystal's Hall coefficient can lie far from this mean.", "r²SCAN": -0.383, "PBEsol": 0.55, "LAK": -0.947, "HSE06": -0.594, "r²SCAN with spin–orbit coupling": -0.123}, {"member": "Ni3Sn2S2 (R-3m)", "note": "In HSE06 the program warned of a possible lower state, with a gap or unpaired spins, though true metals can get that warning too. None was searched for. In r²SCAN its bands' parts of the mean Hall coefficient for equal paths nearly cancel, so unequal scattering could change even its sign.", "r²SCAN": -2.42, "PBEsol": -3.33, "LAK": -2.03, "HSE06": -1.96, "r²SCAN with spin–orbit coupling": -1.96}, {"member": "Ni3Pb2S2 (R-3m)", "note": "In r²SCAN its bands' parts of the mean Hall coefficient for equal paths nearly cancel, so unequal scattering could change even its sign.", "r²SCAN": -5.24, "PBEsol": -5.01, "LAK": -3.88, "HSE06": -2.43, "r²SCAN with spin–orbit coupling": -5.47}], "agreement": {"margin": 0.05, "all methods": {"on_each_member's_sign": {"agree": 2, "disagree": 1}, "on_each_pair's_order": {"agree": 3, "disagree": 0}}, "PBEsol against r²SCAN": {"on_each_member's_sign": {"agree": 2, "disagree": 1}, "on_each_pair's_order": {"agree": 3, "disagree": 0}, "mean_difference": 0.0843, "mean_absolute_difference_as_percent_of_the_mean_size": 25.8, "mean_absolute_difference_in_changes_between_members_as_percent_of_their_mean_size": 37.9}, "LAK against r²SCAN": {"on_each_member's_sign": {"agree": 3, "disagree": 0}, "on_each_pair's_order": {"agree": 3, "disagree": 0}, "mean_difference": 0.395, "mean_absolute_difference_as_percent_of_the_mean_size": 28.8, "mean_absolute_difference_in_changes_between_members_as_percent_of_their_mean_size": 39.6}, "HSE06 against r²SCAN": {"on_each_member's_sign": {"agree": 3, "disagree": 0}, "on_each_pair's_order": {"agree": 3, "disagree": 0}, "mean_difference": 1.02, "mean_absolute_difference_as_percent_of_the_mean_size": 43.3, "mean_absolute_difference_in_changes_between_members_as_percent_of_their_mean_size": 62.2}, "r²SCAN with spin–orbit coupling against r²SCAN": {"on_each_member's_sign": {"agree": 3, "disagree": 0}, "on_each_pair's_order": {"agree": 3, "disagree": 0}, "mean_difference": 0.163, "mean_absolute_difference_as_percent_of_the_mean_size": 11.8, "mean_absolute_difference_in_changes_between_members_as_percent_of_their_mean_size": 14.2}}}, {"quantity": "the mean weak-field Hall coefficient at 295 K, for equal relaxation times, in 1e-10 m³/C", "methods_and_checks": ["Plane-wave PAW DFT, on perfect crystals at zero pressure, some of which may really be disordered, or stable only at another pressure or temperature. The main method is r²SCAN. Every method takes the main one's 0 K lattice. The transport is semiclassical, and the scattering isn't calculated: all states are assumed to have equal times. The mean is a third of the Hall tensor's trace, and is negative for electrons. Our Hall coefficients missed their lab check, which was fixed beforehand for equal paths. In 15 nonmagnetic compounds at room temperature, two of them silicides and none an aluminide, the main method's differed from the measured ones by a median 59%, with one sign wrong, and 5 of 14 elements' signs were wrong too. For equal times the compounds' differed by 57%, with no sign wrong. With the phonons' own scattering they differed by 39%, with no sign wrong, in the 14 that gave a value. Most of the measurements are of films or were read off figures, and three doubtful ones were left out. Other studies of three of our worst misses, which we looked for only afterwards, differ from those used by up to tenfold and lie nearer to ours, so these figures may overstate our errors up to twofold."], "members": [{"member": "Ni3In2S2 (R-3m)", "note": "In HSE06 the program warned of a possible lower state, with a gap or unpaired spins, though true metals can get that warning too. None was searched for. In r²SCAN its bands' parts of the mean Hall coefficient for equal paths nearly cancel, so unequal scattering could change even its sign. In r²SCAN its ρλ differs 2.2-fold between directions, so a polycrystal's Hall coefficient can lie far from this mean.", "r²SCAN": -1.17, "PBEsol": -2.29, "LAK": 0.253, "HSE06": 2.09, "r²SCAN with spin–orbit coupling": -1.46}, {"member": "Ni3Sn2S2 (R-3m)", "note": "In HSE06 the program warned of a possible lower state, with a gap or unpaired spins, though true metals can get that warning too. None was searched for. In r²SCAN its bands' parts of the mean Hall coefficient for equal paths nearly cancel, so unequal scattering could change even its sign.", "r²SCAN": -10.5, "PBEsol": -14.8, "LAK": -8.03, "HSE06": -5.25, "r²SCAN with spin–orbit coupling": -8.76}, {"member": "Ni3Pb2S2 (R-3m)", "note": "In r²SCAN its bands' parts of the mean Hall coefficient for equal paths nearly cancel, so unequal scattering could change even its sign.", "r²SCAN": -22.9, "PBEsol": -21.9, "LAK": -18.4, "HSE06": -9.57, "r²SCAN with spin–orbit coupling": -20.6}], "agreement": {"margin": 0.05, "all methods": {"on_each_member's_sign": {"agree": 2, "disagree": 1}, "on_each_pair's_order": {"agree": 3, "disagree": 0}}, "PBEsol against r²SCAN": {"on_each_member's_sign": {"agree": 3, "disagree": 0}, "on_each_pair's_order": {"agree": 3, "disagree": 0}, "mean_difference": -1.47, "mean_absolute_difference_as_percent_of_the_mean_size": 18.6, "mean_absolute_difference_in_changes_between_members_as_percent_of_their_mean_size": 24.4}, "LAK against r²SCAN": {"on_each_member's_sign": {"agree": 2, "disagree": 1}, "on_each_pair's_order": {"agree": 3, "disagree": 0}, "mean_difference": 2.8, "mean_absolute_difference_as_percent_of_the_mean_size": 24.3, "mean_absolute_difference_in_changes_between_members_as_percent_of_their_mean_size": 14.2}, "HSE06 against r²SCAN": {"on_each_member's_sign": {"agree": 2, "disagree": 1}, "on_each_pair's_order": {"agree": 3, "disagree": 0}, "mean_difference": 7.28, "mean_absolute_difference_as_percent_of_the_mean_size": 63.2, "mean_absolute_difference_in_changes_between_members_as_percent_of_their_mean_size": 46.3}, "r²SCAN with spin–orbit coupling against r²SCAN": {"on_each_member's_sign": {"agree": 3, "disagree": 0}, "on_each_pair's_order": {"agree": 3, "disagree": 0}, "mean_difference": 1.25, "mean_absolute_difference_as_percent_of_the_mean_size": 12.5, "mean_absolute_difference_in_changes_between_members_as_percent_of_their_mean_size": 11.9}}}, {"quantity": "the transverse magnetoresistance at 295 K, in 10 T and for a path of 10 nm, in %", "methods_and_checks": ["Plane-wave PAW DFT, on perfect crystals at zero pressure, some of which may really be disordered, or stable only at another pressure or temperature. The main method is r²SCAN. Every method takes the main one's 0 K lattice. The transport is semiclassical, and the scattering isn't calculated: all states are assumed to have equal paths. It's a mean over three axes at right angles, and has no lab check."], "members": [{"member": "Ni3In2S2 (R-3m)", "note": "In HSE06 the program warned of a possible lower state, with a gap or unpaired spins, though true metals can get that warning too. None was searched for.", "r²SCAN": 2.8, "PBEsol": 3.3, "LAK": 2.4, "HSE06": 2.3, "r²SCAN with spin–orbit coupling": 2.5}, {"member": "Ni3Sn2S2 (R-3m)", "note": "In HSE06 the program warned of a possible lower state, with a gap or unpaired spins, though true metals can get that warning too. None was searched for.", "r²SCAN": 2.0, "PBEsol": 2.5, "LAK": 1.5, "HSE06": 1.4, "r²SCAN with spin–orbit coupling": 1.8}, {"member": "Ni3Pb2S2 (R-3m)", "r²SCAN": 3.1, "PBEsol": 3.2, "LAK": 2.9, "HSE06": 2.2, "r²SCAN with spin–orbit coupling": 2.7}], "agreement": {"margin": 0.01, "all methods": {"on_each_member's_sign": {"agree": 3, "disagree": 0}, "on_each_pair's_order": {"agree": 2, "disagree": 1}}, "PBEsol against r²SCAN": {"on_each_member's_sign": {"agree": 3, "disagree": 0}, "on_each_pair's_order": {"agree": 2, "disagree": 1}, "mean_difference": 0.367, "mean_absolute_difference_as_percent_of_the_mean_size": 13.9, "mean_absolute_difference_in_changes_between_members_as_percent_of_their_mean_size": 36.4}, "LAK against r²SCAN": {"on_each_member's_sign": {"agree": 3, "disagree": 0}, "on_each_pair's_order": {"agree": 3, "disagree": 0}, "mean_difference": -0.367, "mean_absolute_difference_as_percent_of_the_mean_size": 13.9, "mean_absolute_difference_in_changes_between_members_as_percent_of_their_mean_size": 27.3}, "HSE06 against r²SCAN": {"on_each_member's_sign": {"agree": 3, "disagree": 0}, "on_each_pair's_order": {"agree": 2, "disagree": 1}, "mean_difference": -0.667, "mean_absolute_difference_as_percent_of_the_mean_size": 25.3, "mean_absolute_difference_in_changes_between_members_as_percent_of_their_mean_size": 36.4}, "r²SCAN with spin–orbit coupling against r²SCAN": {"on_each_member's_sign": {"agree": 3, "disagree": 0}, "on_each_pair's_order": {"agree": 3, "disagree": 0}, "mean_difference": -0.3, "mean_absolute_difference_as_percent_of_the_mean_size": 11.4, "mean_absolute_difference_in_changes_between_members_as_percent_of_their_mean_size": 18.2}}}]}